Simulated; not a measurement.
{"formula": "EuMn2P2", "space_group": "P-3m1", "property": "electric field gradients and quadrupole couplings", "method": {"name": "r²SCAN", "program": "dft", "known_error": "In our tests on 74 crystals, none a known magnet or with a U, 83 quadrupole couplings lay typically 10% from the measured ones, but small ones can be far off, and in four salts with nearly degenerate d orbitals Fe's Mössbauer splittings were mostly 1.6 to 3 times too large."}, "notes": ["The gradients are for atoms at rest. Vzz is the tensor's principal value of largest size. A coupling is the size of eQVzz/h, for the isotope's tabulated quadrupole moment Q (Stone, IAEA, INDC(NDS)-0833, 2021).", "Spin–orbit coupling is left out, which can move the gradients at and beside Eu. In our tests it moved some heavy elements' by next to nothing, and Bi's in Bi₂Se₃ by over half.", "We haven't compared a gradient at Eu with measurement, so the known error doesn't cover it.", "The gradients are those of the magnetic state, whose order, uneven filling of the orbitals or slight distortion can give a site a gradient or an asymmetry that the structure's symmetry forbids. Where it makes a site's atoms differ, the largest is given. An NQR line leaves out the hyperfine field of that order, which would split it.", "The remaining notes are on the crystal's structure and ground state.", "r²SCAN can make the volume of a compound of divalent Eu 5% too small.", "r²SCAN can give a metal moments that are too large, or that the real one lacks, and can choose the wrong order.", "r²SCAN's large moments on Mn made several metals' volumes over 5% too large in our tests."], "caution": "Some of these results are doubtful; see the notes after them.", "structure": {"cell": {"a": 4.091, "c": 6.865}, "sites": [["Eu", "1a", 0, 0, 0], ["Mn", "2d", "1/3", "2/3", 0.3815], ["P", "2d", "1/3", "2/3", 0.7313]], "relaxed_in": "r²SCAN", "starting_structure": "a measured one from the Crystallography Open Database"}, "values": {"sites": {"Eu": {"Vzz_1e21_V_per_m2": -1.9, "asymmetry": 0.0, "isotope": "151Eu", "quadrupole_coupling_size_MHz": 41.6, "highest_NQR_line_MHz": 12.5}, "Mn": {"Vzz_1e21_V_per_m2": -1.64, "asymmetry": 0.0, "Vzz_axis": "along c (towards a neighbouring P)", "isotope": "55Mn", "quadrupole_coupling_size_MHz": 13.1, "highest_NQR_line_MHz": 3.93}, "P": {"Vzz_1e21_V_per_m2": -1.11, "asymmetry": 0.0}}}, "ground_state": {"method": "r²SCAN", "program": "dft", "energy_above_hull_meV_per_atom": 0, "magnetic_order": "antiferromagnetic", "kind_of_order_is_decided_in_this_method": false}, "notes_on_the_results": {"notes": ["By Löwdin's projections, Mn's d orbitals hold 5.50 electrons, and dxy + dx²−y² − (dxz + dyz)/2 − dz² is −0.09, with z along the axis of Vzz. These counts move charge from anions to cations, so they compare only between sites with like neighbours, and to about 0.03 electron. A positive imbalance makes Vzz more positive, but uneven p orbitals, which aren't counted, often outweigh it.", "At Eu and P, a coarser mesh of k-points may change the gradient by up to a quarter, or by 0.04 × 10²¹ V/m² where it is small.", "The remaining notes are on the crystal's structure and ground state.", "An atom of Mn has a shortest bond of 2.40 Å, against 2.53 in the starting structure.", "The magnetic order is undecided, since the lowest states are too close to rank with confidence.", "r²SCAN puts europium's filled 4f states too high, which often closes a gap. In that functional the crystal's electrons nearly fill whole bands, so the real one may well be a semiconductor."]}, "run_times": {"this_property": ["r²SCAN single point with electric field gradients, 2 runs (10 atoms, spin-polarised): 46 s (1,215 k-points) and 86 s (2,178 k-points) on 16 vCPUs (AMD EPYC).", "r²SCAN single point (10 atoms, 676 k-points, spin-polarised): 32 s on 16 vCPUs (AMD EPYC).", "Together these used 44 vCPU-minutes."]}}